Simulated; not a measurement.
{"formula": "La3O2Se2", "space_group": "C2/m", "property": "magnetic ground state among collinear orders", "method": {"name": "r²SCAN", "program": "dft", "known_error": "On metals with no moment on V to Ni or in an f shell in our tests, it told rightly whether a magnet has a net moment or is an antiferromagnet in 4 of 7, gave moments to 7 of 18 that have no magnetic order, and made weak magnets' moments several times too large. Its competing phases and elements may have used any of our builds. Put on one zero, their energies agreed within 0.13 meV per atom in nine of ten, but about one magnetic run in fifty ended in another state."}, "notes": ["The moments are spins alone, and a site's is that within a sphere whose radius is about 0.4 of its atom's shortest bond.", "A label such as La1 counts that element's sites, in the structure's order.", "The polarisation is averaged over about 0.1 eV."], "caution": "Some of these results are doubtful; see the notes after them.", "structure": {"cell": {"a": 15.755, "b": 4.053, "c": 11.921, "beta": 121.74}, "sites": [["La", "4i", 0.0941, 0, 0.1686], ["La", "4i", 0.1326, 0, 0.7831], ["La", "4i", 0.401, 0, 0.5415], ["O", "4i", 0.0433, 0, 0.3211], ["O", "4i", 0.4226, 0, 0.3538], ["Se", "4i", 0.2568, 0, 0.6502], ["Se", "4i", 0.3931, 0, 0.0304]], "relaxed_in": "r²SCAN", "starting_structure": "a calculated one from the Alexandria database"}, "values": {"magnetic_order": "ferromagnetic", "kind_of_order_is_decided_in_this_method": false, "net_moment_μB_per_formula_unit": 0.72, "magnetisation_T": 0.052, "site_moments_μB": {"La1": 0.09, "La2": 0.04}, "spin_polarisation_at_fermi_level_percent": 43, "list_of_orders": [{"order": "parallel spins", "energy_meV_per_magnetic_atom": 0}, {"order": "no moments", "energy_meV_per_magnetic_atom": 17.4}]}, "ground_state": {"method": "r²SCAN", "program": "dft", "energy_above_hull_meV_per_atom": 88}, "notes_on_the_results": {"notes": ["By their coarse meshes of k-points, the list's energies can be several meV off.", "The magnetic order is undecided, since a rougher run with opposed spins, which are slight within the atomic spheres, ended near or below parallel spins and wasn't followed up. The values are for the lowest of the other states. DFT often gives a metal weak moments that the real one lacks, so this one's may not be real.", "No state is clearly lower than this one, of those found from seven collinear starts. The list's distances and energies, per magnetic atom, are from rougher runs with fewer k-points, on the structure relaxed from parallel spins. With the two compared states relaxed and with the full k-points, the best other state lies 5.9 meV per magnetic atom higher. Most of the moment lies outside the spheres of the atoms that count as magnetic, so these energies aren't couplings between those atoms' spins. One rougher run, whose opposed spins are slight within the atomic spheres, ended 1.5 meV per magnetic atom above parallel spins, and isn't counted among the other states. So parallel spins may lead by less or not at all. The atoms that count as magnetic here are 1/3 of the La."]}}